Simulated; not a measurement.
{"formula": "KPaUO6", "space_group": "Imma", "property": "relaxed structure and formation energy", "method": {"name": "r²SCAN", "program": "dft", "known_error": "On compounds of Pa to Cm in our tests, with or without rVV10, it missed over 50 measured formation enthalpies by 0.07 to 0.08 eV per atom and 147 volumes by 2.2% on average. Its competing phases and elements may have used any of our builds. Put on one zero, their energies agreed within 0.13 meV per atom in nine of ten, but about one magnetic run in fifty ended in another state."}, "notes": ["A learned potential took the relaxation's first steps, and DFT finished it. No distortion of lower symmetry was looked for, except any that an order of spins or orbitals brings, so the crystal may be unstable against one.", "The values with spin–orbit coupling rest on a further run, with no atom moved. All the others leave it out. With Pa to Cm we haven't tested the coupling's effect on the formation energy against measurement, and it can differ much between functionals and between programs.", "The hull is built from a list of measured and predicted phases of these elements, in the same method. Most of those were relaxed by a learned potential and then loosely by DFT, which in a few left the potential's cell as it was.", "In our tests the cohesive energies of Th to Cm missed by up to 1 eV per atom.", "A label such as O1 counts that element's sites, in the structure's order.", "The formation energy is relative to bcc K, tetragonal Pa, α-U and O₂ molecules.", "Our list of phases has no other structure of this formula, so none was compared.", "Few compounds of Pa have been made, so a missing competing phase is likelier than usual.", "Protactinium and uranium have no stable isotopes, so this crystal is radioactive.", "Where empty 5f levels set the gap, that in r²SCAN can be far narrower than a hybrid functional's, and we haven't tested it against measurement.", "With spin–orbit coupling a gap in r²SCAN is usually too narrow, so it needn't be nearer the real one than the gap without."], "values": {"formation_energy_eV_per_atom": -3.278, "energy_above_hull_meV_per_atom": 99, "cohesive_energy_eV_per_atom": 6.58, "band_gap_eV": 2.2, "gap_is_direct": false, "least_direct_gap_eV": 2.27, "density_g_per_cm3": 5.6, "volume_Å3_per_atom": 19.9, "magnetic_order": "none", "formation_energy_with_spin_orbit_eV_per_atom": -3.319, "band_gap_with_spin_orbit_eV": 1.89, "least_direct_gap_with_spin_orbit_eV": 1.97, "dimensions_of_bonding": 3, "is_polar": false, "nearest_neighbours_Å": {"U–O": 2.06, "Pa–O": 2.14, "K–O": 2.8}, "neighbours": {"K": "9 O (1 at 2.80, 4 at 3.53 and 4 at 3.63 Å) [2 more O at 3.95 Å]", "Pa": "6 O (2 at 2.14 and 4 at 2.19 Å) [PaO₆ octahedron]", "U": "6 O (4 at 2.06 and 2 at 2.10 Å) [UO₆ octahedron]", "O1": "2 Pa at 2.14 Å (135° apart) and 1 K at 2.80 Å", "O2": "2 U at 2.10 Å (144° apart)", "O3": "1 U at 2.06 Å, 1 Pa at 2.19 Å and 2 K at 3.53 and 3.63 Å"}, "shortest_distances_of_other_pairs_Å": {"Pa–Pa": 3.95, "Pa–U": 3.99, "U–U": 4.0}, "lowest_mixture_of_other_formulas": [{"formula": "K2U2O7", "space_group": "Imma", "share_of_atoms": 0.611, "formation_energy_eV_per_atom": -3.077, "structure_is_by_analogy": true}, {"formula": "Pa2O5", "space_group": "R-3m", "share_of_atoms": 0.389, "formation_energy_eV_per_atom": -3.848, "structure_is_from": "our own calculations"}], "energy_above_that_mixture_meV_per_atom": 99}, "structure": {"cell": {"a": 7.905, "b": 7.996, "c": 11.337}, "sites": [["K", "4e", 0, 0.25, 0.5702], ["Pa", "4c", 0.25, 0.25, 0.25], ["U", "4a", 0, 0, 0], ["O", "4e", 0, 0.25, 0.323], ["O", "4e", 0, 0.25, 0.9423], ["O", "16j", 0.1872, 0.0572, 0.1205]], "relaxed_in": "r²SCAN", "before_relaxation": {"source": "a calculated one from the Alexandria database", "space_group": "Imma", "cell": {"a": 7.95, "b": 8.035, "c": 11.369}, "sites": [["K", "4e", 0, 0.25, 0.5752], ["Pa", "4c", 0.25, 0.25, 0.25], ["U", "4a", 0, 0, 0], ["O", "4e", 0, 0.25, 0.3232], ["O", "4e", 0, 0.25, 0.9418], ["O", "16j", 0.1873, 0.0567, 0.1208]]}}, "notes_on_the_results": {"notes": ["Through its 6 O, Pa shares corners with 2 Pa (Pa–O–Pa 135°) and 4 U. Through its 6 O, U shares corners with 4 Pa and 2 U (U–O–U 144°). That count leaves out K.", "No moments survive from a start with parallel spins.", "The band gap is indirect, from the zone-boundary point k = (0, 0.5, 0.5) to Γ. The least direct gap lies at a point near k = (0, 0.44, 0.48). Here k is in the reciprocal axes of the conventional cell."]}, "run_times": {"relaxation_and_ground_state": ["The learned potential PET-OMat, first guess at the structure, which DFT may not use (18 atoms): 7 s on 4 vCPUs (AMD EPYC).", "r²SCAN single point, 3 runs (18 atoms): from 17 s (16 k-points) to 44 s (5×5×5 k-mesh) on 4 vCPUs (Intel Xeon), summing to 95 s.", "r²SCAN relaxation (18 atoms, 3×3×3 k-mesh, 7 steps): 2.4 min on 4 vCPUs (Intel Xeon).", "r²SCAN single point with band energies, 2 runs (18 atoms, 3×3×3 k-mesh): 7 s (bands at 31 k-points) and 10 s (bands at 46 k-points) on 16 vCPUs (Intel Xeon).", "r²SCAN single point with band energies (18 atoms, 3×3×3 k-mesh, bands at 11 k-points): 22 s on 4 vCPUs (Intel Xeon).", "r²SCAN+SOC single point with band energies, 2 runs (18 atoms, 16 k-points): 13 s (bands at 12 k-points) and 31 s (with a search for the band edges over many further k-points) on 16 vCPUs (Intel Xeon).", "Together these used 34 vCPU-minutes."]}}